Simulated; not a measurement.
{"formula": "La2Bi7O14", "space_group": "P1", "property": "one free layer's structure and bands, and the energy to peel it off the crystal", "method": {"name": "r²SCAN+rVV10, with HSE06 for the gap that is marked so", "program": "dft", "known_error": "Layers with moments or a Hubbard U are all but untested against measurement, and in our tests of r²SCAN+rVV10 on others its exfoliation energies lay within the wide scatter of measurements for three crystals and 35% under the one measurement for a fourth, the gaps of 11 monolayers were on average a fifth narrower than tunnelling spectra give on a substrate (which itself narrows them), and the ionisation energies of three dichalcogenides were within 0.15 eV of the usual values on a substrate, so that with the narrow gaps their affinities came out 0.4 to 0.6 eV too large, while wide-gap BN's ionisation energy was 1.5 eV too small. Those tests were all without HSE06."}, "notes": ["A layer's two faces differ, and the crystal's layers all point one way, so the free layer's energy includes that of the field across it, which the crystal lacks.", "The gap is called direct or indirect in the zone of the layer's magnetic cell.", "Here k is in the reciprocal vectors of the layer's cell.", "The layer is polar, so its ionisation energies and affinities are for its lower face and then its upper one, by the heights in its structure.", "The layer's other figures leave out spin–orbit coupling.", "The free layer keeps the order of spins that it has within the crystal, and no other was tried.", "The layer was relaxed with about 14 Å of vacuum between its images, keeping its symmetry, and wasn't tested for distortions or unstable vibrations. Its cell is converged to about 0.3% by its stress, with any steps made between relaxations in fixed cells.", "The space group and the ground state are the bulk crystal's, as are the sizes of the errors in the later notes, though their warnings about the method hold for the layer too.", "The remaining notes are on the crystal's structure and ground state.", "r²SCAN+rVV10 can choose the wrong magnetic order, or give one to a crystal that really has none."], "caution": "Some of these results are doubtful; see the notes after them.", "structure": {"free_layer": {"layer_group_in_its_standard_setting": "p1", "cell": {"a": 7.01, "b": 12.354, "gamma": 91.63}, "columns": ["element", "x", "y", "height_Å", "moment_within_its_sphere_μB"], "atoms": [["La", 0.4765, 0.5072, -0.104, 0.0], ["La", 0.9765, 0.0072, -0.104, 0.0], ["La", 0.4848, 0.1766, 0.245, 0.0], ["La", 0.9848, 0.6766, 0.245, 0.0], ["Bi", 0.393, 0.3473, -3.023, 0.0], ["Bi", 0.893, 0.8473, -3.023, 0.0], ["Bi", 0.2613, 0.6411, -3.016, 0.0], ["Bi", 0.7613, 0.1411, -3.016, 0.0], ["Bi", 0.3299, 0.9973, -2.873, 0.07], ["Bi", 0.8299, 0.4973, -2.873, -0.07], ["Bi", 0.4716, 0.8508, 0.184, 0.0], ["Bi", 0.9716, 0.3508, 0.184, 0.0], ["Bi", 0.1574, 0.182, 2.975, 0.0], ["Bi", 0.6574, 0.6819, 2.975, 0.0], ["Bi", 0.1772, 0.8234, 3.022, 0.0], ["Bi", 0.6772, 0.3234, 3.022, 0.0], ["Bi", 0.131, 0.4991, 3.023, 0.0], ["Bi", 0.631, 0.9991, 3.023, 0.0], ["O", 0.2122, 0.8336, -3.015, 0.18], ["O", 0.7122, 0.3336, -3.015, -0.18], ["O", 0.1314, 0.471, -2.96, -0.15], ["O", 0.6314, 0.971, -2.96, 0.15], ["O", 0.4487, 0.164, -2.736, 0.16], ["O", 0.9487, 0.664, -2.736, -0.16], ["O", 0.0138, 0.0184, -2.549, 0.13], ["O", 0.5138, 0.5184, -2.549, -0.13], ["O", 0.3585, 0.3322, -0.978, 0.01], ["O", 0.8585, 0.8322, -0.978, -0.01], ["O", 0.2829, 0.6575, -0.971, 0.0], ["O", 0.7829, 0.1575, -0.971, 0.0], ["O", 0.3349, 0.001, -0.805, 0.0], ["O", 0.8349, 0.501, -0.805, 0.0], ["O", 0.1488, 0.4902, 0.916, 0.0], ["O", 0.6488, 0.9902, 0.916, 0.0], ["O", 0.139, 0.1538, 0.947, 0.0], ["O", 0.639, 0.6539, 0.947, 0.0], ["O", 0.1733, 0.8588, 0.969, 0.0], ["O", 0.6733, 0.3588, 0.969, 0.0], ["O", 0.2215, 0.6633, 2.407, 0.0], ["O", 0.7215, 0.1633, 2.407, 0.0], ["O", 0.4901, 0.8347, 2.433, 0.0], ["O", 0.9901, 0.3347, 2.433, 0.0], ["O", 0.3784, 0.289, 2.436, 0.0], ["O", 0.8784, 0.789, 2.436, 0.0], ["O", 0.3495, 0.0409, 3.021, 0.0], ["O", 0.8495, 0.5409, 3.021, 0.0]], "relaxed_in": "r²SCAN+rVV10"}, "bulk_crystal": {"cell": {"a": 6.991, "b": 7.003, "c": 9.528, "alpha": 98.14, "beta": 97.1, "gamma": 118.37}, "sites": [["La", "1a", 0, 0, 0], ["La", "1a", 0.3297, 0.6495, 0.9676], ["Bi", "1a", 0.1827, 0.4372, 0.3202], ["Bi", "1a", 0.2766, 0.2545, 0.6631], ["Bi", "1a", 0.4603, 0.1234, 0.3092], ["Bi", "1a", 0.5619, 0.901, 0.6626], ["Bi", "1a", 0.644, 0.3038, 0.9704], ["Bi", "1a", 0.7642, 0.8433, 0.3219], ["Bi", "1a", 0.9031, 0.5342, 0.6608], ["O", "1a", 0.0814, 0.3807, 0.0972], ["O", "1a", 0.1127, 0.0725, 0.266], ["O", "1a", 0.414, 0.7833, 0.2824], ["O", "1a", 0.2279, 0.8013, 0.6282], ["O", "1a", 0.3083, 0.2509, 0.8859], ["O", "1a", 0.4031, 0.0524, 0.086], ["O", "1a", 0.5176, 0.4615, 0.3343], ["O", "1a", 0.5037, 0.597, 0.7375], ["O", "1a", 0.5985, 0.2487, 0.7244], ["O", "1a", 0.6445, 0.9938, 0.8941], ["O", "1a", 0.693, 0.7325, 0.0989], ["O", "1a", 0.7999, 0.1906, 0.3431], ["O", "1a", 1.0355, 0.3449, 0.7328], ["O", "1a", 1.0021, 0.6877, 0.8812]], "relaxed_in": "r²SCAN+rVV10", "starting_structure": "a calculated one from the Materials Project"}}, "values": {"exfoliation_energy_meV_per_Å2": 23.9, "exfoliation_energy_meV_per_atom": 45, "layer_band_gap_eV": 0.55, "layer_gap_is_direct": false, "layer_least_direct_gap_eV": 0.74, "layer_valence_top_at": "k = (0.5, 0)", "layer_conduction_bottom_at": "Γ", "layer_band_gap_hse06_eV": 1.25, "layer_band_gap_with_spin_orbit_eV": 0.49, "layer_ionisation_energy_eV": [4.58, 4.27], "layer_electron_affinity_eV": [4.04, 3.73], "layer_step_in_vacuum_level_eV": 0.31, "layer_magnetic_order": "antiferromagnetic", "layer_thickness_between_outermost_nuclei_Å": 6.05, "layer_strain_when_freed_percent": {"least": 0.2, "greatest": 0.3}, "layer_spacing_in_the_crystal_Å": 9.2, "shortest_contact_between_layers_Å": 3.35}, "ground_state": {"method": "r²SCAN+rVV10", "program": "dft", "energy_above_hull_meV_per_atom": 69, "magnetic_order": "antiferromagnetic", "kind_of_order_is_decided_in_this_method": false}, "notes_on_the_results": {"notes": ["Where the edges lie is less sure than the gap, since other valleys may come close.", "In HSE06, by the DFT code, at the same positions and without spin–orbit coupling or a dipole correction, the layer's gap is 1.25 eV. The crystal's gap in HSE06 is 1.19 eV.", "In the DFT code's r²SCAN+rVV10, with no dipole correction, the layer's gap is 0.49 eV with spin–orbit coupling and 0.55 eV without. The gaps alone don't show whether it has inverted the bands. The edges weren't searched for, so the gap with it may be narrower. The run with the coupling was started with the spins along the layer's normal.", "The cell given is the layer's magnetic one, with 2 times the area of its chemical cell.", "The shortest contact between the crystal's layers is Bi–O, which may be partly a chemical bond, unlike those in the van der Waals crystals of our tests.", "The remaining notes are on the crystal's structure and ground state.", "The crystal's relaxation moved far from the starting structure.", "The magnetic order is undecided, since the lowest states are too close to rank with confidence.", "The ground state's band edges weren't searched for again with spin–orbit coupling, so its gap with that may be too wide.", "Where a spin is spread over several atoms, as here, the gap in r²SCAN+rVV10 was typically about half of HSE06's in our tests."]}, "run_times": {"this_property": ["r²SCAN+rVV10 single point, 10 runs (46 atoms, spin-polarised): from 61 s (15 k-points, cell with vacuum) to 2.0 min (60 k-points) on 16 vCPUs (AMD EPYC), summing to 16 min.", "r²SCAN+rVV10 relaxation in a fixed cell, 5 runs (46 atoms, 15 k-points, spin-polarised, cell with vacuum): from 1.7 min (8 steps) to 2.2 min (11 steps) on 16 vCPUs (AMD EPYC), summing to 9.4 min.", "r²SCAN+rVV10 single point with band energies, 5 runs (46 atoms, spin-polarised, cell with vacuum): from 74 s (6 k-points, bands at 15 k-points) to 5.3 min (15 k-points, bands at 69 k-points) on 16 vCPUs (AMD EPYC), summing to 21 min.", "HSE06 single point with band energies, 2 runs (46 atoms, spin-polarised): 2.4 min (12 k-points, bands at 2 k-points) and 4.7 min (4 k-points, bands at 3 k-points, cell with vacuum) on 32 vCPUs (AMD EPYC).", "r²SCAN+rVV10+SOC single point with band energies (46 atoms, 6 k-points, bands at 15 k-points, cell with vacuum): 4.5 min on 16 vCPUs (AMD EPYC).", "Together these used 17 vCPU-hours."]}}